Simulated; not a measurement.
{"formula": "Hg2CdS3", "space_group": "Cc", "property": "quasiparticle band gap", "method": {"name": "G₀W₀ from r²SCAN, without phonons or spin–orbit coupling, but for the values that name the coupling", "program": "dft", "known_error": "In our tests on 16 semiconductors with heavy atoms, none an oxide, G₀W₀ from r²SCAN missed the measured band gap by 0.2 eV on average without spin–orbit coupling, and by 0.13 with it."}, "notes": ["For the gap with spin–orbit coupling, each band edge is moved as the coupling moves it in r²SCAN.", "The DFT code gives the quasiparticle levels, and our own scripts extrapolate them in plane waves and k-points and interpolate them onto a denser mesh of k-points."], "values": {"band_gap_eV": 0.85, "gap_type": "direct", "valence_top_at": "Γ", "conduction_bottom_at": "Γ", "least_direct_gap_eV": 0.85, "numerical_error_eV": 0.07, "quasiparticle_weight_at_valence_top": 0.7, "quasiparticle_weight_at_conduction_bottom": 0.74, "gap_between_the_same_states_in_r²SCAN_eV": 0.37, "gap_between_the_same_states_with_bare_exchange_eV": 5.8, "band_gap_with_spin_orbit_eV": 0.8, "least_direct_gap_with_spin_orbit_eV": 0.8}, "structure": {"cell": {"a": 7.2, "b": 12.468, "c": 7.207, "beta": 109.52}, "sites": [["Hg", "4a", 0.0004, 0.0831, -0.0008], ["Hg", "4a", 0, 0.2507, 0.5], ["Cd", "4a", 0.4993, 0.0834, 0.4988], ["S", "4a", 0.3727, 0.4163, 0.1234], ["S", "4a", 0.3766, 0.0818, 0.1264], ["S", "4a", 0.3762, 0.249, 0.624]], "relaxed_in": "r²SCAN+rVV10", "starting_structure": "a calculated one from the Alexandria database"}, "ground_state": {"method": "r²SCAN+rVV10", "program": "dft", "energy_above_hull_meV_per_atom": 32, "band_gap_eV": 0.33, "band_gap_with_spin_orbit_eV": 0.28, "magnetic_order": "none"}, "notes_on_the_results": {"notes": ["G₀W₀ starts from r²SCAN without rVV10, whose gap on this structure is 0.37 eV.", "On 96 k-points, with the screening and the empty bands cut off at 100 eV, G₀W₀'s gap is an unconverged 0.65 eV. Extrapolating the mesh, from 36 and 96 points, changes that by +0.05 eV. Extrapolating the basis, by runs with harder PAW files and cutoffs of up to 260 eV on a coarser mesh, and by a remainder that is fitted to higher cutoffs in small cells, changes it by +0.15 eV. The numerical error is about ±0.07 eV, mostly from the basis.", "With the coupling, r²SCAN's least direct gap is 0.33 eV. Its bands are taken not to be inverted, since the states on the gap's two sides don't exchange their weights on the elements."]}, "run_times": {"this_property": ["G₀W₀@r²SCAN quasiparticle energies with their ground state, 3 runs (12 atoms): from 40 s (24 k-points, 770 bands, 100 eV screening cutoff) to 3.1 min (36 k-points, 770 bands, 100 eV screening cutoff) on 16 vCPUs, summing to 4.7 min.", "G₀W₀@r²SCAN quasiparticle energies with their ground state, 2 runs (12 atoms, 4 k-points): 11 s (770 bands, 100 eV screening cutoff) and 18 s (823 bands, 105 eV screening cutoff) on 4 vCPUs (AMD EPYC).", "G₀W₀@r²SCAN quasiparticle energies with their ground state, 2 runs (12 atoms): 30 s (4 k-points, 2,980 bands, 260 eV screening cutoff) and 2.3 min (96 k-points, 770 bands, 100 eV screening cutoff) on 60 vCPUs (Intel Xeon).", "r²SCAN+rVV10 single point with band energies, 2 runs (12 atoms, 84 k-points): 22 s (bands at 17 k-points) and 33 s (bands at 24 k-points) on 4 vCPUs.", "r²SCAN single point, 2 runs (12 atoms): 30 s (32 k-points) and 79 s (135 k-points) on 4 vCPUs (Intel Xeon).", "r²SCAN single point with band energies (12 atoms, 84 k-points, bands at 150 k-points): 23 s on 16 vCPUs (AMD EPYC).", "r²SCAN single point with band energies (12 atoms, 84 k-points, bands at 5 k-points): 57 s on 4 vCPUs (Intel Xeon).", "r²SCAN+SOC single point with band energies, 2 runs (12 atoms, 60 k-points): 15 s (bands at 9 k-points) and 33 s (with a search for the band edges over many further k-points) on 16 vCPUs (AMD EPYC).", "r²SCAN single point with band energies (12 atoms, 60 k-points, bands at 9 k-points): 16 s on 4 vCPUs (Intel Xeon 6975P-C).", "Together these used 4.6 vCPU-hours."]}}